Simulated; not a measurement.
{"material": "amorphous SiO₂/largely crystalline HfO₂ with an oxide layer of 75% Ce and 25% Al", "family": "dipole layers between amorphous silica and largely crystalline hafnia", "design": {"dopant": "Al", "codopant": "Ce", "share": 75}, "added_cations_1e14_per_cm2": {"Al": 1.81, "Ce": 5.44}, "method": "Learned potentials made this structure. NEP89 quenched the two films, and PET-MAD relaxed them, and then, with every mass set to 25 u, melted the middle of the stack at 5000 K, held it at 3200 K for 4.5 ps, cooled it to 1400 K in 9 ps and then to 100 K, and relaxed it. r²SCAN at 500 eV (PAW, Γ point, dipole correction) then relaxed it for up to 12 steps, towards 0.12 eV/Å. Atoms tagged 0 stayed where the potentials put them, and those tagged 2 moved as one body. The undoped stacks' and crystalline oxides' values were calculated beforehand in the DFT code, with the same PAW files. A threshold shift is the vacuum step of a blank, which is the same stack with a layer of HfO₂, less this stack's.", "check_against_measurements": "This method missed its check: for six elements, differences between mean shifts were 0.32 V off, where 0.25 was allowed and predicting no change gives 0.44. That supports a large change's direction, and not its size. The other quantities are unchecked. Measured with Al alone, in other stacks: +40 mV for each 10¹⁴/cm² (Suarez-Segovia et al., IEEE Electron Device Letters), and +0.12 V for 0.56 nm of its oxide (Zheng et al., IEEE Transactions on Electron Devices, 2022). No measured shift was compared for Ce.", "limits": "There is no silicon channel, gate metal or fixed charge, and the layer was put at the interface by hand. The potentials have no explicit long-range electrostatics. PET-MAD's energies favour large dipoles more than r²SCAN's do, so it probably exaggerates differences between layers. The slab's free faces can set its gap. The melt's height is fixed by an assumed volume for each oxide, which the added thickness mostly repeats.", "note": "This is one small glass. Its step scatters from glass to glass by 0.6 to 1.2 V, depending on the layer, so only the mean of many is a prediction. A state's shares are as the DFT code divides it among the atoms, and another division would give other shares.", "zero_of_the_shifts": "The blank only adds HfO₂ to HfO₂, which should shift nothing, yet its vacuum step lies 0.26 ± 0.05 V from that of the stack with no layer, for an unknown cause. So the zero of these shifts is unsure by about that much, and those from the blank were mostly more negative than the measured ones.", "threshold_shift_of_all_cells_V": {"mean": -0.369, "standard_error": 0.062, "cells": 121, "mean_from_the_stack_with_no_layer": -0.102}, "r2SCAN": {"vacuum_step_hafnia_less_silica_eV": -2.096, "slab_gap_eV": 1.113, "highest_filled_state_shares": {"Si": 0.03, "O": 0.96, "Hf": 0.0, "Ce": 0.0, "Al": 0.0}, "lowest_empty_state_shares": {"Si": 0.0, "O": 0.04, "Hf": 0.0, "Ce": 0.96, "Al": 0.0}, "threshold_shift_V": -0.306, "largest_force_left_eV_per_angstrom": 0.224, "dopants": {"Al": {"effective_coordination_number": 4.45, "oxygen_bond_angstrom": 1.821, "share_of_its_oxygens_on_Si": 0.0, "share_of_its_oxygens_on_Hf": 0.88}, "Ce": {"effective_coordination_number": 4.86, "oxygen_bond_angstrom": 2.222, "share_of_its_oxygens_on_Si": 0.5, "share_of_its_oxygens_on_Hf": 0.42}}, "Si_O_Si_bridges": 41, "oxygens_on_one_Si": 14, "O_O_bonds": 0}, "structure_from_the_learned_potentials": {"cell_angstrom": [10.5, 10.5, 29.0], "elements": "Si O O O O O Si Si Si O O Si O O O O Si O Si O O Si Si O O O Si O O Si O O Si Si O Si O Si O O Si Si Si O O O O O Si O O O O O O O O O Si O O O Si O Si O Si O O O Si O Hf Hf Hf O O O O O O O O O O O O Hf Hf Hf O O Hf Hf Hf O Hf Hf O Hf Hf O O O O O Hf O O O Hf Hf O Hf O O O Hf O Hf O O O O O O O O Hf O O O O O O Hf Hf Hf O Hf O O O O O Ce Al Ce O O O Ce Al O O O O O O O Ce O Ce O O Ce O", "tags": "11100010111010010101100000010100011110001100100101010010101101101001010122221122211221111112112221212121112211112111221221111222221221212221112211111111111111111111111", "positions_angstrom": [[9.203, 4.972, 11.279], [8.901, 5.154, 9.711], [6.453, 9.711, 12.495], [1.648, 9.165, 5.468], [3.771, 7.743, 5.09], [7.476, 1.032, 5.731], [8.877, 2.168, 12.765], [8.667, 5.42, 8.144], [3.034, 3.638, 13.378], [4.147, 2.432, 13.485], [2.474, 3.599, 11.848], [5.131, 8.196, 5.877], [3.727, 8.069, 12.262], [7.151, 5.95, 8.024], [3.136, 3.356, 7.033], [2.65, 6.0, 11.051], [9.757, 3.975, 6.121], [5.778, 3.496, 11.147], [4.71, 3.02, 7.005], [8.068, 1.099, 11.867], [1.834, 4.24, 9.286], [0.182, 9.459, 6.084], [2.316, 7.725, 5.786], [6.136, 0.165, 7.753], [9.752, 8.157, 5.746], [8.655, 4.036, 7.31], [6.038, 0.501, 6.193], [2.474, 10.329, 13.035], [9.465, 2.635, 5.316], [1.788, 4.673, 10.854], [4.958, 1.707, 6.067], [1.26, 6.576, 5.367], [10.224, 6.617, 5.931], [7.771, 10.021, 11.613], [7.066, 9.379, 15.132], [5.84, 2.458, 9.941], [7.532, 0.0, 18.5], [5.891, 5.716, 7.035], [1.317, 1.88, 8.334], [0.708, 3.971, 6.838], [6.614, 0.428, 9.261], [6.204, 8.934, 13.868], [0.189, 0.71, 8.493], [9.818, 6.382, 7.503], [7.454, 9.779, 10.024], [0.458, 9.828, 7.66], [9.933, 0.17, 5.368], [9.062, 9.202, 12.096], [9.016, 1.282, 6.084], [8.725, 3.56, 11.93], [6.062, 6.858, 5.861], [0.068, 0.435, 10.062], [9.345, 1.273, 7.705], [4.539, 5.926, 7.926], [3.661, 7.856, 9.689], [2.402, 7.455, 7.396], [0.306, 4.998, 11.4], [9.585, 5.311, 5.193], [3.25, 9.012, 13.5], [4.653, 9.124, 14.36], [4.741, 8.423, 7.448], [5.347, 0.891, 10.239], [2.806, 7.592, 11.023], [5.104, 2.772, 8.549], [7.781, 6.443, 13.576], [5.697, 9.625, 5.37], [1.774, 3.389, 7.904], [4.023, 4.914, 13.8], [5.662, 4.224, 6.435], [6.352, 7.31, 13.539], [3.788, 7.325, 8.203], [8.425, 6.128, 12.11], [4.429, 4.476, 23.47], [7.929, 9.729, 23.489], [6.179, 1.812, 22.374], [7.929, 0.697, 22.096], [2.685, 7.296, 20.252], [7.846, 7.604, 18.325], [6.18, 8.434, 23.858], [4.43, 3.223, 21.886], [7.933, 8.478, 21.903], [5.848, 3.191, 15.832], [2.72, 4.529, 19.994], [6.177, 5.624, 23.903], [6.176, 0.378, 23.91], [9.744, 6.804, 16.676], [7.977, 2.388, 18.056], [9.769, 6.096, 18.602], [4.402, 8.667, 19.82], [6.26, 6.236, 18.46], [6.249, 2.051, 20.276], [4.429, 0.696, 22.088], [8.09, 8.084, 16.258], [0.857, 3.31, 19.718], [4.428, 9.73, 23.485], [0.928, 0.697, 22.089], [0.929, 4.478, 23.476], [7.944, 3.477, 19.768], [4.431, 8.476, 21.902], [4.451, 3.445, 19.789], [7.927, 4.476, 23.474], [7.332, 5.01, 14.237], [2.679, 0.38, 23.906], [2.609, 6.397, 16.489], [6.213, 7.338, 20.218], [4.165, 4.464, 17.793], [2.68, 7.066, 22.383], [9.675, 3.184, 23.849], [9.555, 2.062, 20.16], [2.767, 2.039, 20.124], [2.64, 5.953, 18.546], [1.002, 8.782, 19.792], [9.682, 8.437, 23.859], [7.9, 8.941, 19.862], [0.869, 4.775, 18.254], [2.673, 9.869, 20.08], [7.93, 5.952, 22.09], [9.678, 1.815, 22.378], [4.406, 7.146, 18.373], [9.68, 7.067, 22.384], [2.681, 5.625, 23.904], [2.452, 8.034, 14.54], [0.86, 1.753, 18.369], [1.011, 7.321, 18.398], [6.121, 4.62, 19.766], [2.68, 3.185, 23.841], [0.924, 3.224, 21.892], [9.68, 0.38, 23.91], [2.679, 1.813, 22.372], [7.928, 3.224, 21.889], [9.694, 2.0, 16.26], [9.679, 5.625, 23.904], [0.93, 5.949, 22.09], [1.83, 3.452, 14.424], [0.929, 8.475, 21.902], [9.418, 0.814, 18.09], [0.929, 9.731, 23.485], [6.18, 7.067, 22.382], [6.178, 3.182, 23.843], [2.807, 0.762, 18.439], [9.671, 7.372, 20.239], [9.791, 9.884, 19.626], [4.43, 5.949, 22.085], [2.679, 8.437, 23.856], [3.024, 1.838, 16.571], [1.139, 1.59, 15.201], [4.418, 2.928, 16.834], [0.867, 8.323, 16.216], [1.41, 8.38, 11.105], [6.266, 6.776, 16.427], [8.754, 7.314, 14.487], [8.03, 3.441, 16.133], [5.955, 0.658, 19.067], [4.561, 10.111, 18.372], [7.922, 2.393, 14.081], [4.824, 2.023, 18.331], [6.079, 9.834, 20.327], [8.002, 4.976, 18.047], [0.722, 10.1, 14.976], [1.594, 9.741, 17.774], [4.264, 6.608, 15.353], [10.355, 1.638, 13.117], [5.971, 3.424, 13.315], [7.311, 1.93, 9.386], [9.403, 9.528, 16.874], [0.496, 10.106, 11.968], [9.641, 4.57, 20.032]]}, "structure_after_r2SCAN": {"cell_angstrom": [10.5, 10.5, 29.0], "elements": "Si O O O O O Si Si Si O O Si O O O O Si O Si O O Si Si O O O Si O O Si O O Si Si O Si O Si O O Si Si Si O O O O O Si O O O O O O O O O Si O O O Si O Si O Si O O O Si O Hf Hf Hf O O O O O O O O O O O O Hf Hf Hf O O Hf Hf Hf O Hf Hf O Hf Hf O O O O O Hf O O O Hf Hf O Hf O O O Hf O Hf O O O O O O O O Hf O O O O O O Hf Hf Hf O Hf O O O O O Ce Al Ce O O O Ce Al O O O O O O O Ce O Ce O O Ce O", "tags": "11100010111010010101100000010100011110001100100101010010101101101001010122221122211221111112112221212121112211112111221221111222221221212221112211111111111111111111111", "positions_angstrom": [[9.297, 4.785, 11.207], [8.951, 5.056, 9.674], [6.708, 9.546, 12.61], [1.648, 9.165, 5.468], [3.771, 7.743, 5.09], [7.476, 1.032, 5.731], [9.114, 1.918, 12.599], [8.667, 5.42, 8.144], [2.808, 3.168, 13.355], [3.865, 1.915, 13.329], [2.198, 3.375, 11.863], [5.131, 8.196, 5.877], [3.865, 7.942, 12.295], [7.151, 5.95, 8.024], [3.136, 3.356, 7.033], [2.896, 5.752, 11.19], [9.757, 3.975, 6.121], [5.725, 3.289, 11.215], [4.71, 3.02, 7.005], [8.254, 0.836, 11.774], [1.83, 4.234, 9.303], [0.182, 9.459, 6.084], [2.316, 7.725, 5.786], [6.136, 0.165, 7.753], [9.752, 8.157, 5.746], [8.655, 4.036, 7.31], [6.038, 0.501, 6.193], [2.45, 9.995, 13.244], [9.465, 2.635, 5.316], [1.789, 4.613, 10.885], [4.958, 1.707, 6.067], [1.26, 6.576, 5.367], [10.224, 6.617, 5.931], [7.891, 9.773, 11.539], [7.232, 8.815, 15.225], [5.789, 2.346, 9.926], [7.666, -0.911, 18.416], [5.891, 5.716, 7.035], [1.317, 1.88, 8.334], [0.708, 3.971, 6.838], [6.569, 0.318, 9.279], [6.325, 8.707, 13.917], [0.189, 0.71, 8.493], [9.818, 6.382, 7.503], [7.367, 9.614, 9.999], [0.458, 9.828, 7.66], [9.933, 0.17, 5.368], [9.153, 8.849, 11.869], [9.016, 1.282, 6.084], [9.231, 3.235, 11.677], [6.062, 6.858, 5.861], [0.088, 0.354, 10.051], [9.345, 1.273, 7.705], [4.539, 5.926, 7.926], [3.708, 7.74, 9.728], [2.402, 7.455, 7.396], [0.356, 5.201, 11.378], [9.585, 5.311, 5.193], [3.438, 8.781, 13.617], [4.839, 9.221, 14.315], [4.741, 8.423, 7.448], [5.261, 0.786, 10.202], [2.966, 7.357, 11.092], [5.104, 2.772, 8.549], [7.463, 5.965, 13.45], [5.697, 9.625, 5.37], [1.774, 3.389, 7.904], [3.868, 4.341, 13.826], [5.662, 4.224, 6.435], [6.245, 7.107, 13.462], [3.788, 7.325, 8.203], [8.193, 5.627, 12.053], [4.563, 3.554, 23.375], [8.063, 8.806, 23.394], [6.313, 0.89, 22.279], [8.063, -0.226, 22.001], [2.8, 6.39, 20.146], [8.013, 6.695, 18.268], [6.315, 7.512, 23.763], [4.564, 2.301, 21.791], [8.067, 7.556, 21.808], [5.934, 2.294, 15.665], [2.846, 3.64, 19.862], [6.311, 4.701, 23.808], [6.31, -0.545, 23.815], [9.86, 6.039, 16.538], [8.092, 1.483, 17.992], [9.905, 5.25, 18.451], [4.521, 7.776, 19.736], [6.394, 5.361, 18.392], [6.376, 1.139, 20.179], [4.563, -0.226, 21.993], [8.165, 7.324, 16.232], [0.99, 2.454, 19.612], [4.563, 8.808, 23.39], [1.063, -0.225, 21.994], [1.063, 3.555, 23.381], [8.077, 2.586, 19.701], [4.566, 7.553, 21.807], [4.584, 2.546, 19.696], [8.062, 3.554, 23.379], [6.595, 4.682, 13.979], [2.813, -0.542, 23.811], [2.795, 5.613, 16.343], [6.359, 6.43, 20.129], [4.304, 3.578, 17.689], [2.815, 6.144, 22.288], [9.81, 2.262, 23.754], [9.684, 1.174, 20.069], [2.919, 1.142, 20.017], [2.774, 5.074, 18.404], [1.133, 7.873, 19.718], [9.816, 7.514, 23.764], [8.036, 8.047, 19.795], [0.996, 3.906, 18.119], [2.801, 8.976, 19.986], [8.064, 5.029, 21.995], [9.812, 0.892, 22.283], [4.542, 6.25, 18.305], [9.815, 6.145, 22.289], [2.815, 4.702, 23.808], [2.89, 7.656, 14.682], [0.99, 0.915, 18.264], [1.149, 6.449, 18.273], [6.263, 3.72, 19.664], [2.814, 2.262, 23.746], [1.059, 2.302, 21.797], [9.814, -0.543, 23.815], [2.813, 0.891, 22.277], [8.063, 2.302, 21.794], [9.747, 1.114, 16.158], [9.813, 4.702, 23.809], [1.065, 5.027, 21.995], [1.684, 2.868, 14.465], [1.064, 7.552, 21.807], [9.568, -0.08, 18.05], [1.063, 8.809, 23.39], [6.314, 6.144, 22.287], [6.312, 2.26, 23.748], [2.933, -0.122, 18.351], [9.828, 6.464, 20.134], [9.927, 8.994, 19.578], [4.565, 5.027, 21.99], [2.813, 7.514, 23.761], [3.147, 0.979, 16.47], [1.297, 0.824, 15.074], [4.547, 2.05, 16.74], [0.99, 7.559, 16.125], [1.51, 8.036, 11.156], [6.369, 6.082, 16.391], [8.577, 6.502, 14.456], [8.178, 2.523, 16.117], [6.085, -0.248, 18.975], [4.685, 9.22, 18.28], [8.167, 2.308, 13.888], [4.986, 1.142, 18.216], [6.202, 8.928, 20.235], [8.119, 4.088, 17.88], [0.683, 9.347, 14.919], [1.691, 8.904, 17.704], [4.454, 5.963, 15.221], [10.488, 1.193, 13.06], [5.8, 2.763, 13.304], [7.275, 1.808, 9.46], [9.57, 8.684, 16.865], [0.575, 9.781, 11.822], [9.76, 3.696, 19.881]]}, "run_times": ["melt and quench of 2 cells with the learned potential PET-MAD, 64 runs (167 atoms): 2,063 to 5,557 s each on 4 vCPUs (AMD EPYC, Intel Xeon).", "r²SCAN relaxation, 128 runs (167 atoms): 404 to 10,695 s each on 16 vCPUs (AMD EPYC, Intel Xeon).", "HSE06 single point, 3 runs (167 atoms): 471 to 1,102 s each on 16 vCPUs (AMD EPYC, Intel Xeon)."]}